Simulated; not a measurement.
{"material": "amorphous SiO₂/largely crystalline HfO₂ with an oxide layer of 75% Mg and 25% Sr", "family": "dipole layers between amorphous silica and largely crystalline hafnia", "design": {"dopant": "Sr", "codopant": "Mg", "share": 75}, "added_cations_1e14_per_cm2": {"Mg": 5.44, "Sr": 1.81}, "method": "Learned potentials made this structure. NEP89 quenched the two films, and PET-MAD relaxed them, and then, with every mass set to 25 u, melted the middle of the stack at 5000 K, held it at 3200 K for 4.5 ps, cooled it to 1400 K in 9 ps and then to 100 K, and relaxed it. r²SCAN at 500 eV (PAW, Γ point, dipole correction) then relaxed it for up to 12 steps, towards 0.12 eV/Å. Atoms tagged 0 stayed where the potentials put them, and those tagged 2 moved as one body. The undoped stacks' and crystalline oxides' values were calculated beforehand in the DFT code, with the same PAW files. A threshold shift is the vacuum step of a blank, which is the same stack with a layer of HfO₂, less this stack's.", "check_against_measurements": "This method missed its check: for six elements, differences between mean shifts were 0.32 V off, where 0.25 was allowed and predicting no change gives 0.44. That supports a large change's direction, and not its size. The other quantities are unchecked. Measured with Sr alone, in other stacks: the most negative of five caps of unknown dose (Kirsch et al., Applied Physics Letters, 2008), whose shifts were 0.25 to 0.6 V in size (Sivasubramani et al., VLSI Symposium 2007).", "limits": "There is no silicon channel, gate metal or fixed charge, and the layer was put at the interface by hand. The potentials have no explicit long-range electrostatics. PET-MAD's energies favour large dipoles more than r²SCAN's do, so it probably exaggerates differences between layers. The slab's free faces can set its gap. The melt's height is fixed by an assumed volume for each oxide, which the added thickness mostly repeats.", "note": "This is one small glass. Its step scatters from glass to glass by 0.6 to 1.2 V, depending on the layer, so only the mean of many is a prediction. A state's shares are as the DFT code divides it among the atoms, and another division would give other shares.", "zero_of_the_shifts": "The blank only adds HfO₂ to HfO₂, which should shift nothing, yet its vacuum step lies 0.26 ± 0.05 V from that of the stack with no layer, for an unknown cause. So the zero of these shifts is unsure by about that much, and those from the blank were mostly more negative than the measured ones.", "threshold_shift_of_all_cells_V": {"mean": -0.595, "standard_error": 0.08, "cells": 128, "mean_from_the_stack_with_no_layer": -0.33}, "r2SCAN": {"vacuum_step_hafnia_less_silica_eV": -0.33, "slab_gap_eV": 3.838, "highest_filled_state_shares": {"O": 0.95, "Si": 0.0, "Hf": 0.03, "Mg": 0.01, "Sr": 0.0}, "lowest_empty_state_shares": {"O": 0.63, "Si": 0.08, "Hf": 0.04, "Mg": 0.07, "Sr": 0.18}, "threshold_shift_V": -0.9, "largest_force_left_eV_per_angstrom": 0.047, "dopants": {"Mg": {"effective_coordination_number": 4.19, "oxygen_bond_angstrom": 2.007, "share_of_its_oxygens_on_Si": 0.38, "share_of_its_oxygens_on_Hf": 0.67}, "Sr": {"effective_coordination_number": 4.07, "oxygen_bond_angstrom": 2.486, "share_of_its_oxygens_on_Si": 0.57, "share_of_its_oxygens_on_Hf": 0.57}}, "Si_O_Si_bridges": 43, "oxygens_on_one_Si": 10, "O_O_bonds": 0}, "structure_from_the_learned_potentials": {"cell_angstrom": [10.5, 10.5, 28.0], "elements": "O Si O O Si Si O O O O O Si O Si O Si O O Si O O O O Si Si O Si O Si O Si O O O Si Si O O Si O O O Si O Si O Si Si Si O O O Si Si O O O Si O O O O O O O Si O O O O O O O O O Hf Hf O O O O O O O O Hf O O O O O O O Hf O O O O O O Hf Hf O O O O Hf O Hf Hf O O O Hf Hf O O O O Hf O O O Hf O Hf O O O Hf Hf Hf O Hf O Hf O Hf Hf Hf Hf O O Hf Mg O O O Mg O O Sr O O O Mg Mg Mg Sr Mg", "tags": "1000001100100110001011011011110010101011100100010011000011100010000010102122111222221221122212122111122111111221111212211121222222222211112211111111111111111111", "positions_angstrom": [[8.477, 9.38, 9.502], [5.124, 1.172, 6.074], [5.323, 3.706, 8.412], [8.865, 1.651, 5.777], [7.66, 2.62, 6.296], [10.136, 1.412, 6.747], [7.474, 1.799, 12.338], [3.471, 0.198, 10.599], [8.237, 4.099, 6.043], [4.528, 6.225, 8.418], [10.247, 7.673, 12.693], [8.641, 9.618, 7.904], [7.549, 8.554, 5.052], [3.566, 0.311, 12.254], [2.813, 3.577, 12.088], [0.167, 6.698, 8.438], [8.772, 8.165, 7.202], [3.753, 8.69, 8.879], [2.712, 9.906, 9.341], [9.89, 0.076, 7.625], [9.398, 3.854, 9.94], [4.975, 1.174, 12.436], [0.75, 8.021, 7.642], [9.485, 6.987, 11.465], [3.91, 8.437, 14.342], [2.434, 0.303, 7.937], [7.254, 8.802, 10.421], [8.058, 7.905, 11.528], [2.054, 3.9, 10.715], [3.292, 4.54, 9.855], [5.025, 7.752, 8.462], [9.002, 6.321, 5.233], [6.098, 1.882, 10.148], [10.246, 2.674, 7.775], [9.008, 1.564, 12.827], [6.013, 2.256, 8.608], [9.502, 0.071, 12.442], [3.163, 4.462, 7.014], [10.237, 2.564, 9.385], [0.853, 4.876, 11.285], [6.603, 10.005, 11.241], [3.552, 1.296, 5.693], [1.809, 5.321, 6.712], [5.36, 8.572, 15.062], [9.44, 5.14, 6.262], [1.423, 5.681, 8.265], [2.34, 0.419, 6.328], [9.84, 4.252, 11.431], [8.935, 7.883, 5.593], [7.305, 10.165, 7.179], [1.355, 9.4, 9.967], [9.816, 2.95, 12.407], [4.047, 4.688, 8.406], [1.264, 8.144, 6.092], [5.156, 1.198, 7.712], [0.493, 4.634, 5.992], [6.216, 7.912, 9.585], [6.287, 1.078, 11.532], [9.616, 1.291, 10.033], [9.471, 5.82, 7.739], [0.996, 1.225, 5.922], [10.416, 8.448, 5.189], [8.929, 5.505, 11.894], [2.024, 6.709, 5.846], [6.22, 2.295, 5.584], [6.49, 9.203, 6.131], [7.465, 2.416, 7.9], [5.609, 8.139, 6.986], [10.123, 7.034, 9.958], [2.268, 9.375, 5.805], [1.32, 2.755, 9.864], [5.518, 10.246, 5.396], [4.449, 4.982, 22.898], [0.382, 5.033, 19.365], [6.933, 10.231, 21.13], [8.408, 3.231, 22.517], [4.324, 6.73, 18.667], [3.015, 6.129, 16.898], [5.619, 8.345, 19.278], [1.683, 3.228, 21.132], [4.451, 8.48, 22.895], [6.93, 3.232, 21.135], [9.656, 3.24, 20.93], [4.451, 1.481, 22.895], [6.061, 3.288, 17.407], [5.818, 4.982, 21.425], [4.408, 10.233, 20.938], [0.323, 3.495, 17.302], [1.243, 1.917, 15.426], [1.683, 6.728, 21.134], [2.009, 1.476, 22.945], [9.703, 1.483, 22.884], [8.289, 4.592, 15.802], [0.57, 4.978, 21.417], [2.945, 0.302, 17.709], [7.263, 8.482, 22.946], [2.008, 4.976, 22.947], [3.202, 5.084, 19.231], [0.395, 6.448, 17.166], [0.331, 10.318, 17.098], [9.398, 3.035, 18.846], [0.573, 8.477, 21.414], [4.405, 6.733, 20.939], [5.722, 5.085, 19.222], [0.769, 4.289, 14.474], [5.312, 1.479, 19.265], [2.292, 2.97, 14.023], [0.434, 1.525, 19.192], [6.843, 8.62, 16.502], [0.573, 1.477, 21.414], [7.264, 1.48, 22.945], [9.07, 1.652, 14.448], [3.853, 4.054, 14.543], [4.489, 10.017, 18.766], [1.75, 4.943, 17.852], [2.009, 8.479, 22.945], [3.82, 6.823, 13.877], [6.932, 6.731, 21.135], [1.686, 10.229, 21.129], [9.751, 3.305, 15.526], [5.75, 10.197, 17.244], [2.594, 8.658, 15.282], [9.702, 4.983, 22.891], [4.571, 3.38, 18.807], [9.703, 8.48, 22.886], [8.409, 6.729, 22.518], [4.403, 3.236, 20.94], [9.656, 6.732, 20.93], [7.261, 4.981, 22.948], [3.154, 3.227, 22.524], [8.41, 10.23, 22.515], [5.82, 1.48, 21.423], [9.659, 10.232, 20.93], [3.156, 10.227, 22.521], [8.176, 9.916, 17.543], [7.057, 5.102, 17.332], [2.902, 3.107, 17.664], [1.525, 1.583, 17.34], [3.155, 6.727, 22.524], [5.821, 8.482, 21.423], [9.59, 10.342, 18.815], [10.412, 8.492, 19.232], [3.182, 8.38, 18.516], [9.628, 6.666, 18.675], [6.914, 1.331, 17.833], [8.442, 4.806, 18.74], [8.274, 1.461, 19.332], [2.451, 1.159, 13.028], [8.808, 8.947, 13.278], [3.795, 9.348, 12.959], [7.996, 7.108, 17.54], [4.614, 5.029, 12.446], [8.197, 9.137, 15.066], [8.874, 2.028, 16.977], [5.593, 6.474, 16.865], [9.156, 0.215, 15.923], [2.001, 9.064, 17.108], [4.244, 5.758, 15.52], [1.099, 6.749, 14.689], [10.341, 10.204, 10.675]]}, "structure_after_r2SCAN": {"cell_angstrom": [10.5, 10.5, 28.0], "elements": "O Si O O Si Si O O O O O Si O Si O Si O O Si O O O O Si Si O Si O Si O Si O O O Si Si O O Si O O O Si O Si O Si Si Si O O O Si Si O O O Si O O O O O O O Si O O O O O O O O O Hf Hf O O O O O O O O Hf O O O O O O O Hf O O O O O O Hf Hf O O O O Hf O Hf Hf O O O Hf Hf O O O O Hf O O O Hf O Hf O O O Hf Hf Hf O Hf O Hf O Hf Hf Hf Hf O O Hf Mg O O O Mg O O Sr O O O Mg Mg Mg Sr Mg", "tags": "1000001100100110001011011011110010101011100100010011000011100010000010102122111222221221122212122111122111111221111212211121222222222211112211111111111111111111", "positions_angstrom": [[8.504, 9.356, 9.493], [5.124, 1.172, 6.074], [5.323, 3.706, 8.412], [8.865, 1.651, 5.777], [7.66, 2.62, 6.296], [10.136, 1.412, 6.747], [7.549, 1.77, 12.318], [3.552, 0.194, 10.54], [8.237, 4.099, 6.043], [4.528, 6.225, 8.418], [10.337, 7.631, 12.64], [8.641, 9.618, 7.904], [7.549, 8.554, 5.052], [3.669, 0.236, 12.193], [2.93, 3.484, 12.019], [0.167, 6.698, 8.438], [8.772, 8.165, 7.202], [3.753, 8.69, 8.879], [2.739, 9.911, 9.332], [9.89, 0.076, 7.625], [9.453, 3.864, 9.94], [5.039, 1.158, 12.411], [0.75, 8.021, 7.642], [9.526, 6.954, 11.453], [4.153, 8.338, 14.207], [2.434, 0.303, 7.937], [7.285, 8.771, 10.415], [8.092, 7.858, 11.504], [2.101, 3.847, 10.711], [3.295, 4.529, 9.832], [5.025, 7.752, 8.462], [9.002, 6.321, 5.233], [6.139, 1.891, 10.145], [10.246, 2.674, 7.775], [9.089, 1.507, 12.771], [6.013, 2.256, 8.608], [9.544, 0.015, 12.344], [3.163, 4.462, 7.014], [10.256, 2.558, 9.383], [0.928, 4.84, 11.294], [6.646, 9.993, 11.205], [3.552, 1.296, 5.693], [1.809, 5.321, 6.712], [5.602, 8.46, 14.919], [9.44, 5.14, 6.262], [1.423, 5.681, 8.265], [2.34, 0.419, 6.328], [9.912, 4.229, 11.435], [8.935, 7.883, 5.593], [7.305, 10.165, 7.179], [1.393, 9.396, 9.962], [9.879, 2.919, 12.389], [4.047, 4.688, 8.406], [1.264, 8.144, 6.092], [5.156, 1.198, 7.712], [0.493, 4.634, 5.992], [6.229, 7.905, 9.572], [6.354, 1.062, 11.519], [9.609, 1.289, 10.008], [9.471, 5.82, 7.739], [0.996, 1.225, 5.922], [10.416, 8.448, 5.189], [8.994, 5.474, 11.897], [2.024, 6.709, 5.846], [6.22, 2.295, 5.584], [6.49, 9.203, 6.131], [7.465, 2.416, 7.9], [5.609, 8.139, 6.986], [10.14, 7.02, 9.946], [2.268, 9.375, 5.805], [1.343, 2.72, 9.854], [5.518, 10.246, 5.396], [4.831, 4.895, 22.711], [0.759, 4.96, 19.178], [7.315, 10.144, 20.944], [8.79, 3.144, 22.33], [4.669, 6.638, 18.505], [3.397, 6.036, 16.769], [5.992, 8.266, 19.028], [2.065, 3.141, 20.945], [4.833, 8.393, 22.708], [7.312, 3.145, 20.948], [10.038, 3.153, 20.743], [4.833, 1.394, 22.708], [6.406, 3.215, 17.229], [6.2, 4.895, 21.238], [4.791, 10.146, 20.751], [0.647, 3.414, 17.14], [1.477, 1.8, 15.299], [2.066, 6.641, 20.947], [2.391, 1.389, 22.758], [10.085, 1.396, 22.697], [8.61, 4.498, 15.628], [0.952, 4.892, 21.23], [3.241, 0.176, 17.544], [7.645, 8.395, 22.759], [2.39, 4.889, 22.76], [3.556, 4.968, 19.069], [0.772, 6.372, 16.985], [0.619, 10.212, 16.944], [9.734, 2.946, 18.696], [0.955, 8.39, 21.227], [4.787, 6.646, 20.752], [6.082, 5.009, 19.028], [1.075, 4.186, 14.345], [5.65, 1.392, 19.076], [2.567, 2.862, 13.958], [0.775, 1.432, 19.024], [7.085, 8.504, 16.433], [0.956, 1.39, 21.227], [7.646, 1.393, 22.758], [9.244, 1.537, 14.375], [4.145, 3.975, 14.406], [4.805, 9.936, 18.59], [2.114, 4.83, 17.68], [2.391, 8.392, 22.758], [4.061, 6.735, 13.707], [7.314, 6.644, 20.948], [2.068, 10.142, 20.942], [10.048, 3.185, 15.391], [6.024, 10.144, 17.044], [2.841, 8.534, 15.153], [10.084, 4.896, 22.704], [4.922, 3.291, 18.618], [10.086, 8.393, 22.699], [8.791, 6.642, 22.331], [4.786, 3.15, 20.753], [10.038, 6.645, 20.742], [7.644, 4.894, 22.761], [3.536, 3.14, 22.337], [8.792, 10.143, 22.328], [6.203, 1.394, 21.236], [10.041, 10.145, 20.742], [3.538, 10.14, 22.334], [8.438, 9.809, 17.465], [7.415, 5.037, 17.183], [3.238, 2.986, 17.49], [1.832, 1.466, 17.202], [3.537, 6.64, 22.337], [6.204, 8.395, 21.236], [9.905, 10.249, 18.66], [10.788, 8.407, 19.042], [3.514, 8.277, 18.395], [10.007, 6.58, 18.497], [7.243, 1.241, 17.686], [8.806, 4.723, 18.567], [8.601, 1.392, 19.2], [2.53, 1.044, 12.953], [8.936, 8.901, 13.233], [3.989, 9.27, 12.835], [8.366, 7.006, 17.385], [4.789, 4.921, 12.306], [8.417, 9.042, 15.014], [9.226, 1.911, 16.858], [5.963, 6.421, 16.686], [9.419, 0.096, 15.821], [2.268, 8.917, 17.006], [4.584, 5.701, 15.356], [1.344, 6.658, 14.534], [10.357, 10.191, 10.602]]}, "run_times": ["melt and quench of 2 cells with the learned potential PET-MAD, 64 runs (160 atoms): 2,382 to 5,599 s each on 4 vCPUs (AMD EPYC, Intel Xeon).", "r²SCAN relaxation, 128 runs (160 atoms): 110 to 929 s each on 16 vCPUs (AMD EPYC, Intel Xeon).", "HSE06 single point, 4 runs (160 atoms): 426 to 671 s each on 16 vCPUs (AMD EPYC)."]}